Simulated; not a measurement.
{"formula": "La2Y2CBi2", "space_group": "I4/mmm", "property": "magnetic moments under pressure", "method": {"name": "r²SCAN+rVV10, from cells of slightly less and more volume with the shape and atoms relaxed, at 0 K", "program": "dft", "known_error": "In our tests of r²SCAN on three strongly magnetic metals, the net moment's fall with pressure was within 12% of the measured one in two of them, but three times too small in YFe₂, and in 29 crystals whose d ln m/d ln V was 1 or more, another meta-GGA found no magnetic order in half, and typically differed by a factor of two in the rest."}, "notes": ["The values leave out spin–orbit coupling."], "caution": "The crystal's structure or ground state is in some doubt; see the notes after the results.", "values": {"log_moment_slope_with_log_volume": 3.05, "hydrostatic_bulk_modulus_GPa": 65.5}, "structure": {"cell": {"a": 4.866, "c": 16.763}, "sites": [["La", "4e", 0, 0, 0.1609], ["Y", "4c", 0, 0.5, 0], ["C", "2a", 0, 0, 0], ["Bi", "4e", 0, 0, 0.3645]], "relaxed_in": "r²SCAN+rVV10", "starting_structure": "a calculated one from the Alexandria database"}, "ground_state": {"method": "r²SCAN+rVV10", "program": "dft", "energy_above_hull_meV_per_atom": 0, "magnetic_order": "ferromagnetic", "kind_of_order_is_decided_in_this_method": false}, "notes_on_the_results": {"notes": ["With 2% less and more volume (steps of 0.02 in ln V), and the shape and atoms relaxed, in the same magnetic order, the pressure changes by +1.37 and −1.25 GPa, which is a bulk modulus of 65.5 GPa. Each 1% of volume changes a by 0.32% and c by 0.35%.", "The integral of the spin density's size, which is 0.19 μB per atom, changes by −7.32% when squeezed and by +4.87% when stretched, so d ln m/d ln V is 3.05. The net moment changes by −0.078 and +0.049 μB per formula unit.", "The remaining notes are on the crystal's structure and ground state.", "The magnetic order is undecided, since the lowest states are too close to rank with confidence. DFT often gives a metal weak moments that the real one lacks, so this one's may not be real."]}, "run_times": {"this_property": ["r²SCAN+rVV10 relaxation in a fixed cell, 5 runs (7 atoms, 400 k-points, spin-polarised): from 11 s (1 step) to 32 s (4 steps) on 16 vCPUs (AMD EPYC), summing to 1.7 min."]}}